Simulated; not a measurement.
{"material": "amorphous Ga₆₁In₁₅Zn₁₃Si₁₁ oxide", "nominal_atomic_percent": {"Ga": 24.5, "In": 6.02, "O": 59.84, "Si": 4.42, "Zn": 5.22}, "how_its_cells_were_made": "The learned potential PET-MAD-S 1.6 cooled 6 melts of about 98 atoms (starting temperature 2900 to 3300 K) at 63 to 74 K/ps, with its pressure corrected to DFT's, to 45% of their starting temperature, and then to 300 K in a few ps. VASP, in r²SCAN+rVV10 without spin, then relaxed each glass's atoms and volume at 0 K. Springs kept the hot anions from pairing. So fast a quench leaves more disorder than a real glass has, and the composition may really crystallise or unmix.", "cell": "Number 2 of 6. One cell's values scatter about the glass's.", "atoms_in_the_cell": {"Ga": 24, "In": 6, "O": 60, "Si": 5, "Zn": 5}, "structure": {"method": "A learned potential's quench, last relaxed in r²SCAN+rVV10 by our DFT code.", "cubic_cell_side_angstrom": 10.663, "positions_angstrom": {"Ga": [[1.2, 1.9, 5.39], [6.65, 1.21, 3.36], [1.91, 2.9, 2.87], [7.5, 3.44, 9.22], [1.56, 9.75, 6.02], [0.68, 0.36, 2.77], [8.33, 7.74, 3.1], [0.01, 8.12, 8.38], [5.86, 8.71, 1.96], [8.96, 2.14, 1.19], [2.44, 5.64, 2.47], [5.03, 9.84, 5.07], [2.71, 8.7, 3.4], [6.27, 5.84, 0.44], [6.37, 1.03, 0.03], [4.94, 3.2, 2.05], [9.09, 9.72, 0.66], [1.15, 10.6, 9.29], [8.59, 10.21, 8.59], [5.64, 8.65, 9.57], [4.81, 4.74, 8.39], [6.33, 5.38, 3.65], [3.14, 7.68, 8.15], [0.06, 2.83, 9.35]], "In": [[1.63, 5.3, 10.01], [7.6, 8.04, 6.68], [3.49, 10.65, 0.85], [6.62, 1.95, 6.86], [9.07, 10.41, 5.44], [3.79, 0.46, 7.75]], "O": [[0.88, 4.66, 2.83], [5.03, 3.45, 7.03], [7.66, 4.41, 4.75], [0.04, 1.22, 8.64], [4.83, 5.3, 4.66], [6.0, 4.71, 1.9], [8.12, 0.56, 7.12], [3.98, 8.93, 2.14], [0.32, 2.08, 3.52], [5.86, 10.23, 3.46], [10.1, 9.55, 9.6], [0.81, 8.06, 5.56], [6.38, 1.97, 9.07], [9.0, 3.05, 10.19], [4.68, 6.57, 8.22], [7.19, 1.73, 1.63], [5.52, 7.5, 0.36], [2.15, 0.87, 6.59], [8.03, 1.43, 4.55], [9.56, 6.81, 9.13], [7.98, 6.27, 0.62], [10.5, 3.13, 5.89], [1.32, 5.36, 5.89], [6.54, 7.14, 3.1], [5.48, 10.07, 0.26], [4.68, 1.96, 0.72], [9.4, 6.23, 3.08], [5.17, 0.62, 6.24], [5.4, 2.54, 3.7], [2.28, 1.17, 2.15], [7.77, 9.06, 1.85], [10.36, 5.49, 0.64], [2.9, 0.98, 9.49], [2.56, 2.9, 4.63], [1.56, 7.02, 8.84], [1.22, 3.29, 0.03], [1.09, 9.22, 2.74], [6.96, 6.09, 6.69], [2.26, 6.57, 0.96], [8.07, 0.26, 10.27], [5.71, 8.41, 5.91], [0.37, 0.12, 4.96], [1.52, 9.33, 7.86], [7.18, 8.85, 8.63], [3.1, 7.22, 6.35], [9.47, 5.46, 6.42], [0.45, 4.27, 8.21], [9.93, 8.0, 0.91], [1.85, 9.69, 0.06], [3.42, 4.37, 9.48], [2.44, 6.85, 3.88], [9.43, 8.97, 7.2], [8.42, 8.61, 4.72], [9.18, 3.65, 2.29], [4.16, 9.18, 8.58], [3.17, 9.61, 4.92], [6.28, 4.73, 9.61], [7.88, 3.63, 7.35], [3.26, 4.01, 2.13], [9.91, 0.55, 1.54]], "Si": [[0.13, 4.55, 6.64], [7.95, 4.9, 6.29], [9.38, 6.7, 0.05], [1.82, 6.84, 5.45], [10.06, 5.04, 2.22]], "Zn": [[3.09, 2.71, 10.32], [4.28, 3.49, 5.19], [4.98, 6.62, 6.09], [9.23, 2.97, 4.22], [1.22, 8.19, 1.0]]}}, "density": {"method": "The volume that VASP's r²SCAN+rVV10 gave after the learned potential's quench.", "known_error": "It was 4% from the measured density (root mean square) in 45 oxide glasses and dense films.", "g_per_cm3": 5.19}, "thermal_conductivity": {"method": "Calculated by the harmonic theory of Allen and Feldman, in r²SCAN+rVV10 without spin, by our plane-wave PAW DFT code. That relaxed the cell's atoms again at its volume, to 0.003 eV/Å, and found its force constants by perturbation theory, at 500 eV and Γ. They were interpolated to 4×4×4 wavevectors, with the long-ranged forces of the Born charges. A mode's diffusivity sums its couplings to the others by the heat flux, and we gave that sum's delta function a Gaussian's standard deviation of 1.1 meV, which is four spacings of the lower half of the modes. The modes have Bose–Einstein statistics, and the structure is frozen at every temperature. Anharmonicity, the long free paths of sound waves, any electrons' heat and a film's interfaces are left out.", "known_error": "It usually reads low, and it failed its check on films. For about 55 bulk oxide glasses at room temperature, it gave a median 0.8 of the measured value, and 0.65 to 1.1 for eight in ten. About a quarter of those were measured as diffusivities, which we multiplied by our own heat capacities. For 19 oxide and nitride films the median was 0.8 too, but that range was 0.5 to 1.6, and it predicted the changes between one laboratory's films no better than assuming none. In–Zn and In–Ga–Zn oxides read 0.45 to 0.75, and no oxide of Hf or Zr could be checked. Other temperatures are nearly unchecked, and the cold values can be much lower still, as Si₃N₄'s was at 100 K.", "at_300_k_w_per_m_k": 0.822, "along_x_y_and_z_at_300_k_w_per_m_k": [0.798, 0.887, 0.781], "by_temperature_w_per_m_k": {"100 K": 0.465, "150 K": 0.614, "200 K": 0.71, "250 K": 0.776, "300 K": 0.822, "400 K": 0.879, "500 K": 0.91, "600 K": 0.929}}, "dielectric_response": {"method": "Perturbation theory in r²SCAN+rVV10 by our DFT code, on a shifted 2×2×2 mesh, with the ions' part from the harmonic modes at Γ. One soft mode can dominate that part in a cell.", "known_error": "These weren't themselves checked against measurements. In 356 oxide cells both constants were a median 2% above those of a method in VASP, whose static constant erred by about 25% against measured oxides. That one was 1.6 to 1.8 times too high for five of nine films with much La or Zr, and only 0.4 to 0.6 of the four highest measured constants, those of Nb₂O₅, SrTa₂O₆, LaLuO₃ and a bismuth borate.", "electronic_dielectric_constant": 3.58, "static_dielectric_constant": 11.1, "mean_born_charges_e": {"Ga": 2.95, "In": 3.19, "O": -1.96, "Si": 3.33, "Zn": 2.16}}, "run_times": ["r²SCAN+rVV10 relaxation, perturbation theory with a field and Allen–Feldman sums in our DFT code (100 atoms): 553 s on 16 vCPUs (AMD EPYC)."]}